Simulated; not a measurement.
{"step": "Rh(chd)* → Rh(cyclo[CH2CHCHCHCHCH])* + H*", "abbreviations": {"chd": "1,3-cyclohexadiene, C6H8"}, "face": "Rh(100)", "about": "Part of a network of reactions for the thermal atomic layer deposition of Rh on itself. The slab was cut from the crystal at rev-vdW-DF2's lattice (a = 3.811 Å), and is 7.6 Å thick, with its lowest 60% of atoms held. In rev-vdW-DF2 its surface energy is 14% above that of the lowest face that was tried, (111). In rev-vdW-DF2's tests of this slab with Cl, CO and an adatom, a finer k-mesh than the energies' moved an energy of adsorption by up to 0.01 eV (0.6%), a wider cell (where the site was the same) by 0.007 eV (0.4%), and more held layers by 0.02 eV (1.1%), where the percentages are of those energies' mean size.", "method": "Plane-wave PAW DFT in our DFT code. rev-vdW-DF2 made the structures and vibrations, from starts that learned potentials proposed, and r²SCAN+rVV10, optB88-vdW and RPBE are single points on those structures. optB88-vdW is close kin to rev-vdW-DF2, so their agreement shows little, and RPBE has no dispersion, so it binds large fragments too weakly. A star marks what is adsorbed. Each fragment is alone in its cell on a clean face, where a film that grows is crowded and rough. Energies are electronic, with no zero-point energy unless they say so. The slab is Rh80, with its lowest 48 atoms held, in a cell of 1.16 nm² by 25 Å, with a dipole correction. Its k-mesh is 2×2 shifted for structures and 3×3 for energies, which are extrapolated from a Gaussian smearing of 0.2 eV. Each energy had a search for lower electronic states. rev-vdW-DF2's also tested for a magnet, and the other methods have spin only where it found one. Wavenumbers are with the slab held still, so by the reduced mass the stretch of a bond to one of its atoms is too low, by up to about half where that atom is much the lighter. Reactants and products are each at their lowest found, and apart, from runs that aren't among those timed here. Atoms count as bonded within 1.22 times the sum of their covalent radii plus 0.1 Å, and hollows of different stacking aren't told apart.", "search": "The learned potential PET-MAD began 18 scans and 40 guesses with the bonds half made, and refined the lowest, which it also tried at 24 other places. Another learned potential climbed from 32 copies of the lowest tops. DFT tried 4 of the lowest paths, and a lower one may exist. Moves between sites and conformers are taken to be faster than the step. One calculator jumped between all these structures, which is the likely cause of any warning on its trajectory's energy.", "known_errors": ["Against 15 barriers of small molecules on Ru, Rh, Ir and NiAl, derived from measurements (three are those of functionals that match molecular beams, one of them RPBE), the mean absolute error was 0.41 eV (46% of the mean size) in rev-vdW-DF2, 0.50 (55%) in r²SCAN+rVV10, 0.35 (39%) in optB88-vdW and 0.16 (18%) in RPBE. On average rev-vdW-DF2 put the 7 from the gas 0.56 eV (77%) too low, the 5 splittings on the surface 0.29 eV (31%) too low and the 3 recombinations 0.28 eV (22%) too high. In rev-vdW-DF2, 29 differences between them of over 0.2 eV (0.87 on average) were 58% off, and 86% had the right sign. So rev-vdW-DF2 missed our pass mark (0.2 eV and 25%, with differences under 50% off and 85% right in sign). RPBE met it. Trends between faces are barely tested. No measured case had a halogen, a precursor or a large ligand, or was on Mo or a silicide.", "In all 26 whole reactions that were checked against tabulated enthalpies (of metal halides, carbonyls and RuO₄), all four methods put the way from the gaseous precursor to the film too far uphill, by a mean 1.6 to 1.9 eV a molecule (47% to 57% of the mean size). Their spread doesn't show this error, and how it's shared among the steps is unknown.", "A random 162 steps were searched again on PET-MAD alone, about three times as hard and from another seed. In rev-vdW-DF2 its top was over 0.1 eV lower (about 14% of a typical barrier) in 24, and that much higher in 11. Only 10 of the lower ones were converged saddles that lead to the products, and those were at most 0.5 eV lower.", "As a test of the program alone, VASP made r²SCAN+rVV10 single points on the same structures for 1099 steps of smaller fragments without spin. Its barriers differed from our DFT code's by a mean 0.004 eV (0.6% of their mean size), and by at most 0.03."], "outcome": "The top is a saddle that was converged on DFT's forces, with a negative curvature along its mode. DFT relaxations from its two sides gave the structures before and after it. Those could stop at 0.05 eV/Å, so either may be a shelf and no true minimum.", "top_above_the_reactants_eV": {"rev-vdW-DF2": 0.77, "r²SCAN+rVV10": 0.79, "optB88-vdW": 0.83, "RPBE": 0.74, "range": "0.09 eV, 12% of their mean size (0.06 eV without RPBE)"}, "reaction_energy_eV": {"rev-vdW-DF2": -0.57, "r²SCAN+rVV10": -0.71, "optB88-vdW": -0.49, "RPBE": -0.19, "range": "0.52 eV, 106% of their mean size (0.22 eV without RPBE)", "signs": "agree"}, "rates": {"about": "By transition-state theory, at kT/h over the highest in free energy of the top and the two sides, with no tunnelling, diffusion or count of equivalent paths. Where two fragments meet, a constant is per site, and is to be multiplied by both coverages. The adsorbate's atoms vibrate harmonically on a rigid slab, with imaginary modes and those under 50 cm⁻¹ raised to that, which understates the entropy of what is loosely bound.", "°C": [200, 300, 400], "forward": {"rev-vdW-DF2_zero_point_change_to_the_top_eV": -0.11, "rev-vdW-DF2_prefactor_over_the_top_at_300_°C_per_s": "8.8e+12", "log10_rate_constant_per_s": {"rev-vdW-DF2": [5.9, 7.1, 8.0], "r²SCAN+rVV10": [5.7, 7.0, 7.9], "optB88-vdW": [5.3, 6.6, 7.6], "RPBE": [6.2, 7.4, 8.3], "range": [0.9, 0.8, 0.7], "range_without_RPBE": [0.6, 0.5, 0.4]}}, "backward": {"rev-vdW-DF2_zero_point_change_to_the_top_eV": 0.03, "rev-vdW-DF2_prefactor_over_the_top_at_300_°C_per_s": "1.0e+13", "log10_rate_constant_per_s": {"rev-vdW-DF2": [-1.7, 0.9, 2.7], "r²SCAN+rVV10": [-3.3, -0.4, 1.6], "optB88-vdW": [-1.5, 1.1, 2.9], "RPBE": [2.7, 4.6, 5.8], "range": [6.0, 5.0, 4.2], "range_without_RPBE": [1.8, 1.5, 1.3]}}}, "in_rev-vdW-DF2": {"apart": {"Rh(chd)*": "Rh to 4 Rh; C to 1 Rh (×2)", "Rh(cyclo[CH2CHCHCHCHCH])*": "Rh to 4 Rh; C to 1 Rh (×5)", "H*": "H to 2 Rh"}, "along_the_path": {"before": {"eV_against_the_top_on_the_structures_mesh": -0.53, "parting_C11–H13_Å": 1.12, "bonded": "Rh to 4 Rh; C to 1 Rh"}, "top": {"eV_against_the_top_on_the_structures_mesh": 0.0, "parting_C11–H13_Å": 1.45, "bonded": "Rh to 4 Rh; C to 1 Rh (×2); H to 2 Rh"}, "after": {"eV_against_the_top_on_the_structures_mesh": -0.81, "parting_C11–H13_Å": 4.42, "bonded": "Rh to 4 Rh; C to 2 Rh; H to 2 Rh; C to 1 Rh"}}, "at_the_top": {"bonds_to_the_slab_Å": {"Rh1–Rh(s)": [2.42, 2.64, 2.65, 2.66], "C11–Rh(s)": [2.34], "H13–Rh(s)": [1.77, 1.83], "C14–Rh(s)": [2.17]}, "own_bonds_Å": {"Rh1–C2": 2.19, "Rh1–C4": 2.1, "C2–C4": 1.43, "Rh1–C6": 2.19, "C4–C6": 1.42, "C6–C8": 1.51, "C8–C11": 1.52, "C2–C14": 1.47, "C11–C14": 1.45}, "bader_charge_e": 0.12, "bader_charges_e": {"Rh1": 0.16, "C2": -0.07, "C4": -0.09, "C6": -0.08, "C8": 0.06, "C11": -0.05, "C14": -0.07}, "work_function_eV": {"clean": 5.37, "with_it": 4.28}, "d_band_centre_of_the_bonded_atoms_when_clean_eV": -1.69, "largest_move_of_a_slab_atom_Å": 0.38, "wavenumbers_cm-1": "493i 58 89 93 135 137 182 233 297 320 361 472 526 552 568 737 788 809 847 855 875 902 938 955 972 1065 1078 1105 1121 1171 1260 1294 1320 1347 1369 1397 1406 1434 2864 2922 2937 3014 3058 3068 3077", "structure_Å": "Rh1 0.00 0.00 1.79; C2 -0.08 1.84 2.98; H3 0.82 2.46 3.02; C4 -0.16 0.66 3.77; H5 0.67 0.34 4.40; C6 -1.31 -0.16 3.54; H7 -1.33 -1.15 4.00; C8 -2.65 0.49 3.31; H9 -3.35 -0.22 2.84; H10 -3.09 0.76 4.29; C11 -2.56 1.77 2.49; H12 -3.41 2.44 2.59; H13 -3.04 1.21 1.24; C14 -1.27 2.44 2.38; H15 -1.28 3.54 2.30; Rh(s) -1.59 -1.18 0.05; Rh(s) -1.55 1.63 0.38; Rh(s) 1.16 -1.18 0.02; Rh(s) 1.17 1.59 0.02; Rh(s) -4.33 1.54 -0.02"}}, "doubts": ["Some of these results are doubtful; see the notes after them."], "notes_on_the_results": {"doubts": ["Rh(cyclo[CH2CHCHCHCHCH])* is 0.23 eV higher in rev-vdW-DF2 in the lowest pose found with no bond past the usual limit."]}, "run_times": ["a search for a fragment's poses with the learned potential PET-MAD (95 atoms): 695 s on 16 vCPUs (Intel Xeon).", "a search for a step's saddles with the learned potential PET-MAD (95 atoms): 1,109 s on 16 vCPUs (AMD EPYC).", "rev-vdW-DF2 search for a saddle and its ends in our DFT code, with the learned potential PET-MAD choosing the steps, 2 runs (95 atoms): 1,035 to 1,708 s each on 16 vCPUs (AMD EPYC, Intel Xeon).", "rev-vdW-DF2 relaxation of a slab in our DFT code (80 atoms): 67 s on 16 vCPUs (Intel Xeon).", "rev-vdW-DF2 single point on a slab in our DFT code, with a search for lower electronic states, 3 runs (80 to 95 atoms): 36 to 509 s each on 16 vCPUs (AMD EPYC).", "r²SCAN+rVV10 single point on a slab in our DFT code, with a search for lower electronic states, 2 runs (80 to 95 atoms): 157 to 250 s each on 16 vCPUs (AMD EPYC).", "optB88-vdW single point on a slab in our DFT code, with a search for lower electronic states, 2 runs (80 to 95 atoms): 129 to 201 s each on 16 vCPUs (Intel Xeon).", "RPBE single point on a slab in our DFT code, with a search for lower electronic states, 2 runs (80 to 95 atoms): 153 to 166 s each on 16 vCPUs (Intel Xeon).", "searches for saddles and their ends with a learned potential, and not DFT (95 atoms): 11 s on one shared H100.", "rev-vdW-DF2 force constants of an adsorbate by finite differences in our DFT code, 3 runs (95 atoms): 667 to 1,275 s each on 16 vCPUs (AMD EPYC, Intel Xeon)."]}